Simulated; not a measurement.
{"formula": "TiW", "space_group": "Pbcm", "property": "plasma frequency and Fermi velocity", "method": {"name": "r²SCAN", "program": "The DFT code and BoltzTraP2 26.3.1", "known_error": "In our tests on 28 metals, its plasma frequencies missed the measured ones by 13% in the median and were mostly too high, most of all in the magnets Fe and FeSn, at 1.7 and 2.6 times the measured."}, "notes": ["BoltzTraP2 interpolated the bands from 12390 irreducible k-points. The sums over the Fermi surface are at 300 K, without spin–orbit coupling. The plasma frequency is Drude's, unscreened. All electrons are taken to have one mean free path λ, which isn't calculated. Correlations that make electrons heavier are left out."], "structure": {"cell": {"a": 6.36, "b": 13.491, "c": 4.525}, "sites": [["Ti", "4d", 0.1105, 0.166, 0.25], ["Ti", "4d", 0.3586, 0.6663, 0.25], ["Ti", "4d", 0.378, 0.3345, 0.25], ["W", "4d", 0.1257, 0.8392, 0.25], ["W", "4d", 0.1237, 0.4954, 0.25], ["W", "4d", 0.3733, 0.9996, 0.25]], "relaxed_in": "r²SCAN", "starting_structure": "a calculated one from the Open Quantum Materials Database"}, "values": {"plasma_frequency_eV": 3.75, "rms_fermi_velocity_1e5_m_per_s": 2.61, "resistivity_times_mean_free_path_1e-16_ohm_m2": 10.3, "lowest_plasma_frequency_eV": 3.16, "highest_plasma_frequency_eV": 4.29, "resistivity_times_mean_free_path_along_best_axis_1e-16_ohm_m2": 7.6, "resistivity_times_mean_free_path_along_worst_axis_1e-16_ohm_m2": 14.9}, "ground_state": {"method": "r²SCAN", "program": "dft", "energy_above_hull_meV_per_atom": 73, "magnetic_order": "none"}, "notes_on_the_results": {"notes": ["The plasma frequency is 4.29 eV along a, 3.71 along b and 3.16 along c, with a root mean square of 3.75. On their own k-mesh, these sums have 1.28 states per eV and atom at the Fermi level.", "The resistivity times λ is 7.60 × 10⁻¹⁶ Ω m² along a, 10.9 along b and 14.9 along c, with a harmonic mean of 10.3.", "The remaining notes are on the crystal's structure and ground state.", "Another structure of this formula, one from OQMD in space group Cmmm, lies 27 meV per atom below the crystal."]}, "run_times": {"this_property": ["r²SCAN single point with band energies, 42 runs (24 atoms, 120 k-points): from 20 s (bands at 48 k-points) to 3.9 min (bands at 619 k-points) on 16 vCPUs, summing to 66 min.", "BoltzTraP2, band interpolation and Boltzmann transport, 5 runs (24 atoms): from 3 s (25 bands, 48 irreducible k-points) to 19 s (26 bands, 1,694 irreducible k-points) on 4 vCPUs (Intel Xeon), summing to 36 s.", "BoltzTraP2, band interpolation and Boltzmann transport, 2 runs (24 atoms, 26 bands): 78 s (4,578 irreducible k-points) and 11 min (12,390 irreducible k-points) on 32 vCPUs.", "Together these used 24 vCPU-hours."]}}